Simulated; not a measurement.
{"formula": "Ir3Zn2Ga2", "space_group": "R-3m", "property": "electric field gradients and quadrupole couplings", "method": {"name": "r²SCAN", "program": "dft", "known_error": "These runs use's own PAW data, which differ from the ground state's."}, "notes": ["The gradients are for atoms at rest. Vzz is the tensor's principal value of largest size. A coupling is the size of eQVzz/h, for the isotope's tabulated quadrupole moment Q (Stone, IAEA, INDC(NDS)-0833, 2021). A site's number counts its element's sites in the structure's order.", "Spin–orbit coupling is left out, which can move the gradients at and beside Ir. In our tests it moved some heavy elements' by next to nothing, and Bi's in Bi₂Se₃ by over half."], "caution": "Some of these results are doubtful; see the notes after them.", "values": {"sites": {"Ir1": {"Vzz_1e21_V_per_m2": -2.41, "asymmetry": 0.0, "Vzz_axis": "along c (towards a neighbouring Zn)", "isotope": "191Ir", "quadrupole_coupling_size_MHz": 47.6, "highest_NQR_line_MHz": 23.8}, "Ir2": {"Vzz_1e21_V_per_m2": 8.92, "asymmetry": 0.0, "Vzz_axis": "along c (along its bonds to Ga and Zn)", "isotope": "191Ir", "quadrupole_coupling_size_MHz": 176, "highest_NQR_line_MHz": 88.0}, "Zn": {"Vzz_1e21_V_per_m2": -4.29, "asymmetry": 0.0, "isotope": "67Zn", "quadrupole_coupling_size_MHz": 12.6, "highest_NQR_line_MHz": 3.79}, "Ga": {"Vzz_1e21_V_per_m2": 7.94, "asymmetry": 0.0, "isotope": "69Ga", "quadrupole_coupling_size_MHz": 32.8, "highest_NQR_line_MHz": 16.4}}}, "structure": {"cell": {"a": 4.248, "c": 20.109}, "sites": [["Ir", "3a", 0, 0, 0], ["Ir", "6c", 0, 0, 0.2567], ["Zn", "6c", 0, 0, 0.1315], ["Ga", "6c", 0, 0, 0.3881]], "relaxed_in": "r²SCAN", "starting_structure": "a calculated one from the Alexandria database"}, "ground_state": {"method": "r²SCAN", "program": "dft", "energy_above_hull_meV_per_atom": 109, "magnetic_order": "none"}, "notes_on_the_results": {"notes": ["At Ir1, a coarser mesh of k-points changes the gradient by 9%.", "By Löwdin's projections in the DFT code, Ir1's d orbitals hold 8.19 electrons, and dxy + dx²−y² − (dxz + dyz)/2 − dz² is −0.07, with z along the axis of Vzz; Ir2's d orbitals hold 8.35 electrons, and dxy + dx²−y² − (dxz + dyz)/2 − dz² is −0.05, with z along the axis of Vzz. These counts move charge from anions to cations, so they compare only between sites with like neighbours, and to about 0.03 electron. A positive imbalance makes Vzz more positive, but uneven p orbitals, which aren't counted, often outweigh it.", "The gradient at Ir1 and Ir2 is less sure than the known error says.", "At Zn and Ga, a coarser mesh of k-points may change the gradient by up to a quarter, or by 0.04 × 10²¹ V/m² where it is small."]}, "run_times": {"this_property": ["r²SCAN single point with electric field gradients (7 atoms, 4,000 k-points): 67 s on 4 vCPUs (Intel Xeon).", "r²SCAN single point with electric field gradients on a coarser k-mesh as a check (7 atoms, 2,048 k-points): 33 s on 4 vCPUs (Intel Xeon).", "r²SCAN single point (7 atoms, 864 k-points): 24 s on 4 vCPUs (Intel Xeon).", "Together these used 8.3 vCPU-minutes."]}}